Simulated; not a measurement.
{"formula": "SrB6", "space_group": "Pm-3m", "property": "an insulator's gap by self-consistent GW, the same whatever the starting functional", "method": {"name": "QSGW, starting from the crystal as relaxed in HSE06", "program": "VASP 6.6.1; our DFT code", "as_run": ["QSGW, by VASP on top of our DFT code's G₀W₀, on the structure that HSE06 relaxed in our DFT code, without spin–orbit coupling or phonons. Starting from HSE06, the levels and orbitals are iterated in both G and the screening."], "by_quantity": ["band gap, least direct gap: QSGW"], "in_general": "Quasiparticle self-consistent GW iterates the levels and orbitals until they reproduce themselves, so it doesn't depend on the starting functional. Its screening lacks the attraction between electrons and holes and is too weak, so its gaps were 0.55 eV wider than measured ones on average over 154 crystals (Großmann and colleagues, 2025). Spin–orbit coupling and phonons, which both narrow gaps, are left out. Our DFT code calculates the first step and VASP the further cycles. Our own scripts extrapolate the first step in plane waves and k-points, add the cycles' change, corrected for their coarse mesh, and interpolate onto denser bands."}, "values": {"band_gap_by_QSGW_in_eV": 0.97, "least_direct_gap_by_QSGW_in_eV": 0.97}, "structure": {"cell": {"a": 4.183}, "sites": [["Sr", "1a", 0, 0, 0], ["B", "6f", 0.2039, 0.5, 0.5]], "relaxed_in": "HSE06", "starting_structure": "a measured one from the Crystallography Open Database"}, "notes_on_the_results": {"notes": ["QSGW, by VASP on top of our DFT code's G₀W₀, on the structure that HSE06 relaxed in our DFT code, without spin–orbit coupling or phonons. Starting from HSE06, the levels and orbitals are iterated in both G and the screening.", "Band gap by QSGW: 0.97 eV, direct, at X.", "Between the two edge states HSE06 gives a gap of 0.44 eV, one step of GW from it gives 0.86 and QSGW gives 0.97."], "on_the_method": {"caveats": ["The numerical error is about ±0.08 eV, its largest part from the first step's extrapolations."], "uncertainty_of_the_calculation": {"band gap": "0.08 eV"}}}, "run_times": {"this_calculation": ["Our DFT code, G₀W₀@HSE06 quasiparticle energies with their ground state, 3 runs (7 atoms, 180 bands, 100 eV screening cutoff): from 6 s (2×2×2 k-mesh) to 25 s (256 k-points) on 4 vCPUs (AMD EPYC), summing to 46 s.", "Our DFT code, G₀W₀@HSE06 quasiparticle energies with their ground state, 3 runs (7 atoms, 2×2×2 k-mesh): from 5 s (366 bands, 165 eV screening cutoff) to 14 s (1,344 bands, 400 eV screening cutoff) on 16 vCPUs (AMD EPYC), summing to 28 s.", "Our DFT code, r²SCAN single point with band energies (7 atoms, 686 k-points, bands at 19 k-points): 4 s on 4 vCPUs (AMD EPYC)."]}}